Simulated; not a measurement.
{"formula": "Cs2PdAuO4", "space_group": "Amm2", "property": "refractive index and optical absorption", "method": {"name": "r²SCAN by independent particles, moved to HSE06's gap, without excitons, local fields, phonons or spin–orbit coupling", "program": "dft", "known_error": "Our tests don't cover a spectrum that fails its checks."}, "notes": ["The remaining notes are on the crystal's structure and ground state.", "r²SCAN can choose the wrong magnetic order, or give one to a crystal that really has none."], "caution": "Some of these results are doubtful; see the notes after them.", "values": {"refractive_index_at_589_nm": null, "onset_of_direct_absorption_at_1_per_μm_eV": null}, "structure": {"cell": {"a": 5.987, "b": 5.199, "c": 12.549}, "sites": [["Cs", "2a", 0, 0, 0], ["Cs", "2b", 0.5, 0, 0.3825], ["Pd", "2a", 0, 0, 0.693], ["Au", "2b", 0.5, 0, 0.6887], ["O", "4c", 0.2448, 0, 0.5867], ["O", "4c", 0.2535, 0, 0.795]], "relaxed_in": "r²SCAN", "starting_structure": "a calculated one from the Open Quantum Materials Database"}, "ground_state": {"method": "r²SCAN", "program": "dft", "energy_above_hull_meV_per_atom": 27, "magnetic_order": "ferromagnetic", "kind_of_order_is_decided_in_this_method": false}, "notes_on_the_results": {"notes": ["The unshifted direct gap is under 0.15 eV. The dipoles grow as one over that gap, and a shift doesn't shrink them, so the absorption near the edge can be far too high. So none of the figures in these notes is given as a value.", "Optical spectrum by independent particles, in the DFT code with r²SCAN, without excitons, local fields, phonons or spin–orbit coupling. Every transition is moved up by 1.10 eV, which makes the least direct gap 1.24 eV, as in HSE06. The band gap in HSE06 is 1.21 eV, and without phonons nothing is absorbed between the two.", "The transition across r²SCAN's least direct gap is forbidden or nearly so: its Kane energy 2|p|²/m is under 0.01 eV. No transition at that point up to 3.0 eV higher has a mean Kane energy of 1 eV.", "Averaged over polarisations, absorption reaches 1 per μm (10⁴ cm⁻¹) at 1.25 eV, which is 0.04 eV above the band gap of 1.21 eV, and 10 per μm at 1.35 eV. At 589 nm (2.10 eV) it is 0.28 per μm.", "Some polarisation reaches 1 per μm at 1.24 eV, and each has done so by 2.25 eV. But they don't all reach it at once until 3.18 eV, so no spread is given. By axis, it is first reached at 1.24 eV along a, 1.24 eV along b and 2.25 eV along c.", "Up to 8 eV, the mean ε₂, smoothed by 0.1 eV, has 7 peaks, of which the lowest in energy and the most prominent are 23 at 1.4 eV, 1.3 at 3.0 eV, 5.2 at 5.5 eV and 2.8 at 7.8 eV.", "With the ions held, the mean permittivity is 6.57 in the static limit, for a long-wave index of 2.56 and a birefringence of 1.919. At 589 nm the mean refractive index is 1.33 (0.02 along a, 1.65 along b and 2.14 along c), with a birefringence of 2.127. That photon's energy lies above the direct gap, so the index there is the real part of a complex one, and can change fast with the wavelength. The mean index rises by 1.5485 from 656 to 486 nm, for an Abbe number of 0.2, which doesn't count, since the crystal absorbs at or near those wavelengths.", "Sunlight (AM1.5G) offers 39.6 mA/cm² above the band gap of 1.21 eV, of which a film 500 nm thick on a mirror, with no reflection at its front, absorbs 32.9. With only the radiative loss of a perfect absorber with that gap, the film's efficiency would be 27.5%.", "The shift exceeds the gap that it corrects, so the strength of the absorption near the edge is uncertain. In a magnet one shift for all transitions is crude, and those within an ion's own shell, which colour many such crystals, are missing. Its magnetic order, with its orbitals, has less symmetry than the given structure, and so adds to any difference between polarisations. Domains, or warmth, would average that part out. If p, d or f levels of Au form a band edge, spin–orbit coupling mixes them, which can brighten a weak or forbidden transition, though not one that parity forbids, and can shrink the spread between polarisations.", "HSE06 can hold up moments and open a false gap in a compound of a 4d or 5d metal that is really a metal, as many ruthenates and molybdates are.", "The remaining notes are on the crystal's structure and ground state.", "The magnetic order is undecided, since an order that lay near or below parallel spins in rougher runs has no final run on this structure.", "A distortion to a lower symmetry shifts atoms by up to 0.05 Å, which is averaged out in the structure that is given.", "Without a U, the gap in r²SCAN of a compound with moments on an open d shell can be several times too narrow."]}, "run_times": {"this_property": ["HSE06 single point with band energies (16 atoms, 24 k-points, bands at 6 k-points, spin-polarised): 4.5 min on 16 vCPUs (Intel Xeon).", "r²SCAN single point with independent-particle optics (16 atoms, 96 k-points, 162 bands, k·p interpolation between the k-points, spin-polarised): 3.0 min on 16 vCPUs (Intel Xeon).", "r²SCAN single point with independent-particle optics (16 atoms, 96 k-points, 1 k-point for the optics, 31 empty bands, spin-polarised): 1.8 min on 16 vCPUs (Intel Xeon).", "Together these used 2.5 vCPU-hours."]}}